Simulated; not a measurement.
{"material": "amorphous BeO on InAs", "family": "amorphous insulators on silicon, germanium and other cubic channels", "design": {"channel": "InAs", "host": "Be", "guest": null, "share": 0.1, "nitrogen": 0}, "what": "one periodic stack of amorphous BeO and InAs(001), with two interfaces", "formula": "Be113In48As40O125", "method": "A stack is periodic, with two abrupt interfaces on InAs(001), and has no native oxide, interlayer, hydrogen or fixed charge. Both of the channel's faces end in In. The insulator has just enough extra anions to take the electrons of the faces' cut bonds. The insulator was melted and quenched between the faces by the learned potential PET-MAD, with every mass set to 25 u, under restraints that keep the channel whole, its back bonds free of anions, the anions apart and the film unpolarised. Then r²SCAN relaxed it for up to about eight steps at one k-point, with the channel's inner planes held, and lined up the two sides by the potentials at their atoms. The insulator's edges are medians over 6 cells of the glass alone, which PET-MAD quenched and r²SCAN relaxed. They are from PBE0 with 1/ε∞ of exact exchange, in one snapshot of PET-MAD's zero-point and 300 K vibrations. The channel's edges are HSE06's at r²SCAN's lattice, with the valence edge raised as spin–orbit coupling raises r²SCAN's. The code is our DFT code, but for the channel's lattice and spin–orbit shift and the glass's ε∞, which are VASP's.", "check_against_measurements": {"summary": "This method failed its check, against internal photoemission from one group on 12 channels and photoemission from seven groups on silicon. Between channels, a change in the insulator's conduction edge over the channel's valence edge was 0.68 eV off (root mean square), where 0.5 was allowed and predicting no change gives 0.70. A change of insulator was 0.69 eV off for electrons, against 0.64, and 0.87 for holes, against 0.92. Without silica, both were about twice as far off as predicting no change. Against internal photoemission, the conduction edges of insulators other than silica lay 0.5 eV too low on silicon, on average, and 0.5 eV too high on germanium. Barriers for holes were 0.7 eV too high on average, and Al₂O₃'s and HfO₂'s on silicon 0.9 to 2.3 eV too high. Nine of the alloy channels weren't compared, SiGe among them. The channel's gap, which the barrier for electrons subtracts, is unchecked, as are the density, the permittivity and the bonds.", "properties": {}}, "caveats": ["The potential feels no long-range field, and it sets where the ions near the interface end up, and so the interface's dipole. Melting eight pairs again in r²SCAN moved their mean barriers by up to 0.7 eV, and the standard errors leave that out.", "A stack has a gap if r²SCAN gives it over 0.3 eV at its one k-point. The others are averaged in, and the mean is unsound if they are the majority.", "By our own rule, a cell is partly crystallised if its cations' strongest Bragg peak is over half a perfect crystal's. Glassy ones have 0.15 to 0.4 of it, and some lie between.", "The hybrid's gaps of these glasses can miss those of real films by about 2 eV either way. Silica's is 9.9 eV against a measured 8.9 (Afanas'ev and Stesmans, 2000)."], "this_stack": {"electron_barrier_ev": 4.611, "hole_barrier_ev": 3.488, "r2scan_gap_at_one_k_point_ev": 1.276}, "mean_of_all_stacks": {"electron_barrier_ev": 4.703, "hole_barrier_ev": 3.396, "percent_with_a_gap": 100.0}, "partly_crystallised": false, "strongest_bragg_peak_of_the_cations": 0.184, "mean_atom_of_the_channel_faces": {"bonds_to_insulator_anions": 2.312, "bonds_to_insulator_cations": 0.312, "bonds_along_the_face": 0.0, "share_with_under_four_bonds": 0.062}, "largest_force_left_ev_angstrom": 0.058, "quench_ps": 14.4, "structure_from_learned_potential": {"lattice_angstrom": [[12.219, 0.0, 0.0], [0.0, 12.219, 0.0], [0.0, 0.0, 31.781]], "sites_fractional": [["In", 0.9019, 0.0158, 0.4966], ["In", 0.2799, 0.2289, 0.4721], ["In", 0.9801, 0.4717, 0.4818], ["In", 0.2501, 0.7655, 0.4704], ["In", 0.5402, 0.0029, 0.4773], ["In", 0.7296, 0.2663, 0.4827], ["In", 0.4963, 0.5216, 0.4787], ["In", 0.7571, 0.7294, 0.4833], ["As", 0.137, 0.3681, 0.4368], ["As", 0.3904, 0.0965, 0.427], ["As", 0.1036, 0.8936, 0.4396], ["As", 0.3694, 0.6303, 0.4284], ["As", 0.6101, 0.383, 0.4318], ["As", 0.859, 0.1374, 0.4322], ["As", 0.6378, 0.8575, 0.4313], ["As", 0.8832, 0.6152, 0.4329], ["In", 0.0039, 0.249, 0.3862], ["In", 0.2386, 0.9875, 0.3839], ["In", 0.0051, 0.7543, 0.3861], ["In", 0.246, 0.4958, 0.3836], ["In", 0.5001, 0.2479, 0.3832], ["In", 0.75, 0.9984, 0.3844], ["In", 0.5022, 0.7526, 0.3826], ["In", 0.7478, 0.4979, 0.3845], ["As", 0.125, 0.125, 0.3364], ["As", 0.375, 0.375, 0.3364], ["As", 0.125, 0.625, 0.3364], ["As", 0.375, 0.875, 0.3364], ["As", 0.625, 0.125, 0.3364], ["As", 0.875, 0.375, 0.3364], ["As", 0.625, 0.625, 0.3364], ["As", 0.875, 0.875, 0.3364], ["In", 0.0, 0.0, 0.2883], ["In", 0.25, 0.25, 0.2883], ["In", 0.0, 0.5, 0.2883], ["In", 0.25, 0.75, 0.2883], ["In", 0.5, 0.0, 0.2883], ["In", 0.75, 0.25, 0.2883], ["In", 0.5, 0.5, 0.2883], ["In", 0.75, 0.75, 0.2883], ["As", 0.125, 0.375, 0.2403], ["As", 0.375, 0.125, 0.2403], ["As", 0.125, 0.875, 0.2403], ["As", 0.375, 0.625, 0.2403], ["As", 0.625, 0.375, 0.2403], ["As", 0.875, 0.125, 0.2403], ["As", 0.625, 0.875, 0.2403], ["As", 0.875, 0.625, 0.2403], ["In", 0.0, 0.25, 0.1922], ["In", 0.25, 0.0, 0.1922], ["In", 0.0, 0.75, 0.1922], ["In", 0.25, 0.5, 0.1922], ["In", 0.5, 0.25, 0.1922], ["In", 0.75, 0.0, 0.1922], ["In", 0.5, 0.75, 0.1922], ["In", 0.75, 0.5, 0.1922], ["As", 0.125, 0.125, 0.1442], ["As", 0.375, 0.375, 0.1442], ["As", 0.125, 0.625, 0.1442], ["As", 0.375, 0.875, 0.1442], ["As", 0.625, 0.125, 0.1442], ["As", 0.875, 0.375, 0.1442], ["As", 0.625, 0.625, 0.1442], ["As", 0.875, 0.875, 0.1442], ["In", 0.994, 0.0098, 0.0938], ["In", 0.245, 0.25, 0.0949], ["In", 0.9986, 0.4989, 0.0936], ["In", 0.2432, 0.7615, 0.0932], ["In", 0.4974, 0.0009, 0.0959], ["In", 0.7519, 0.2487, 0.0953], ["In", 0.4858, 0.5186, 0.1007], ["In", 0.7411, 0.7606, 0.0954], ["As", 0.1201, 0.3685, 0.0437], ["As", 0.3719, 0.1226, 0.0464], ["As", 0.122, 0.8956, 0.0403], ["As", 0.3945, 0.6579, 0.0471], ["As", 0.6192, 0.3974, 0.0578], ["As", 0.9093, 0.1683, 0.0461], ["As", 0.6485, 0.9167, 0.047], ["As", 0.8647, 0.632, 0.0476], ["In", 0.1, 0.2977, 0.9523], ["In", 0.2441, 0.0274, 0.9863], ["In", 0.9669, 0.7797, 0.0013], ["In", 0.2789, 0.4946, 0.0211], ["In", 0.4819, 0.2875, 0.0138], ["In", 0.827, 0.0553, 0.9863], ["In", 0.5488, 0.7904, 0.996], ["In", 0.7093, 0.5333, 0.0037], ["O", 0.868, 0.8389, 0.7251], ["Be", 0.9742, 0.864, 0.7484], ["Be", 0.5665, 0.1335, 0.7633], ["Be", 0.8376, 0.7101, 0.7304], ["Be", 0.3322, 0.1561, 0.555], ["O", 0.5713, 0.9184, 0.8569], ["Be", 0.0492, 0.297, 0.8566], ["O", 0.3051, 0.3974, 0.6406], ["Be", 0.373, 0.8508, 0.9311], ["Be", 0.1692, 0.2238, 0.7902], ["O", 0.725, 0.8241, 0.5826], ["Be", 0.8206, 0.8708, 0.9327], ["Be", 0.7522, 0.0601, 0.7686], ["O", 0.2792, 0.9367, 0.9319], ["Be", 0.5966, 0.2606, 0.573], ["O", 0.1512, 0.3353, 0.766], ["Be", 0.9072, 0.927, 0.8232], ["Be", 0.9738, 0.297, 0.6152], ["O", 0.7047, 0.6807, 0.7334], ["O", 0.9019, 0.6671, 0.6054], ["O", 0.0324, 0.9767, 0.6399], ["O", 0.8486, 0.128, 0.7855], ["Be", 0.7035, 0.5144, 0.6151], ["Be", 0.9496, 0.6501, 0.656], ["O", 0.069, 0.3867, 0.6144], ["O", 0.4128, 0.0223, 0.8783], ["O", 0.7546, 0.3287, 0.8158], ["Be", 0.8917, 0.0628, 0.8799], ["Be", 0.6604, 0.6722, 0.9237], ["Be", 0.9568, 0.5617, 0.784], ["O", 0.2105, 0.1344, 0.5255], ["Be", 0.0363, 0.9614, 0.5843], ["Be", 0.7091, 0.1199, 0.6941], ["O", 0.2041, 0.0494, 0.8519], ["O", 0.3317, 0.3165, 0.7212], ["Be", 0.8747, 0.2604, 0.9033], ["Be", 0.3162, 0.453, 0.9372], ["Be", 0.5304, 0.9924, 0.9008], ["O", 0.1657, 0.9414, 0.567], ["O", 0.508, 0.3922, 0.6704], ["O", 0.2604, 0.6594, 0.6541], ["Be", 0.5852, 0.8517, 0.5748], ["O", 0.227, 0.8608, 0.6806], ["Be", 0.6941, 0.8531, 0.6333], ["Be", 0.5174, 0.0237, 0.5838], ["Be", 0.1024, 0.6038, 0.5593], ["Be", 0.5678, 0.6584, 0.846], ["Be", 0.8171, 0.9022, 0.5597], ["O", 0.9827, 0.8554, 0.7967], ["Be", 0.3181, 0.2652, 0.9459], ["O", 0.6804, 0.316, 0.542], ["Be", 0.1809, 0.3741, 0.6422], ["Be", 0.8326, 0.1343, 0.5853], ["O", 0.4518, 0.1284, 0.7395], ["Be", 0.2436, 0.6751, 0.7804], ["Be", 0.1148, 0.0653, 0.6571], ["Be", 0.8121, 0.5003, 0.6892], ["O", 0.4981, 0.5575, 0.8365], ["O", 0.4827, 0.6022, 0.6512], ["O", 0.9568, 0.3003, 0.8191], ["O", 0.3024, 0.8311, 0.6032], ["Be", 0.1329, 0.467, 0.7644], ["Be", 0.7399, 0.1189, 0.9079], ["O", 0.7907, 0.6396, 0.5437], ["Be", 0.4054, 0.513, 0.8634], ["Be", 0.3528, 0.0988, 0.6343], ["Be", 0.6697, 0.5939, 0.5436], ["Be", 0.9613, 0.1618, 0.7687], ["Be", 0.7534, 0.7801, 0.8243], ["O", 0.8902, 0.3348, 0.4988], ["Be", 0.8, 0.9213, 0.7017], ["Be", 0.8602, 0.3911, 0.8382], ["O", 0.8647, 0.3963, 0.8895], ["O", 0.2993, 0.6473, 0.8241], ["O", 0.0115, 0.4688, 0.7603], ["Be", 0.1352, 0.6583, 0.6555], ["O", 0.7106, 0.801, 0.9116], ["Be", 0.6362, 0.3006, 0.8016], ["O", 0.7921, 0.2139, 0.9406], ["O", 0.5281, 0.3505, 0.8193], ["O", 0.7356, 0.4243, 0.9545], ["O", 0.8504, 0.7179, 0.8443], ["Be", 0.0861, 0.5799, 0.864], ["Be", 0.9884, 0.457, 0.902], ["Be", 0.2517, 0.7238, 0.8584], ["Be", 0.4556, 0.9633, 0.838], ["Be", 0.2885, 0.98, 0.6836], ["Be", 0.01, 0.3461, 0.7723], ["Be", 0.2041, 0.8075, 0.5668], ["Be", 0.4045, 0.1453, 0.8887], ["Be", 0.8012, 0.7204, 0.5816], ["Be", 0.4427, 0.6475, 0.9167], ["O", 0.2921, 0.7691, 0.5313], ["O", 0.3907, 0.9577, 0.797], ["O", 0.6289, 0.2443, 0.7576], ["O", 0.3927, 0.4546, 0.5252], ["O", 0.4754, 0.3233, 0.5878], ["O", 0.837, 0.8646, 0.5115], ["O", 0.9963, 0.5263, 0.5479], ["O", 0.8485, 0.6315, 0.6857], ["Be", 0.5875, 0.8245, 0.8966], ["Be", 0.9516, 0.2919, 0.5371], ["Be", 0.4232, 0.3408, 0.5431], ["Be", 0.477, 0.1255, 0.6846], ["Be", 0.2867, 0.5283, 0.8092], ["O", 0.6342, 0.0529, 0.7916], ["Be", 0.7102, 0.3022, 0.7287], ["Be", 0.8747, 0.3355, 0.7127], ["Be", 0.9119, 0.9227, 0.6337], ["Be", 0.5599, 0.4729, 0.8118], ["O", 0.6559, 0.1137, 0.4973], ["O", 0.2664, 0.2455, 0.5845], ["Be", 0.8366, 0.2177, 0.8214], ["O", 0.288, 0.1681, 0.7832], ["Be", 0.9873, 0.683, 0.9225], ["Be", 0.0964, 0.5485, 0.9607], ["Be", 0.6575, 0.1626, 0.6275], ["O", 0.191, 0.5134, 0.5581], ["O", 0.7941, 0.0396, 0.5549], ["O", 0.8408, 0.8872, 0.9824], ["Be", 0.1282, 0.0459, 0.737], ["O", 0.6147, 0.6503, 0.9698], ["O", 0.0453, 0.7615, 0.6514], ["Be", 0.7591, 0.3469, 0.5807], ["Be", 0.661, 0.9618, 0.8244], ["O", 0.2447, 0.7971, 0.7688], ["Be", 0.4782, 0.9138, 0.6525], ["Be", 0.0232, 0.4461, 0.6638], ["O", 0.5033, 0.8821, 0.9326], ["O", 0.005, 0.2445, 0.9013], ["Be", 0.9594, 0.7314, 0.8048], ["O", 0.6141, 0.5592, 0.5847], ["Be", 0.0865, 0.0494, 0.8315], ["O", 0.9132, 0.6694, 0.7654], ["Be", 0.2734, 0.9627, 0.8797], ["Be", 0.9074, 0.6018, 0.8467], ["Be", 0.1718, 0.2384, 0.5536], ["Be", 0.1355, 0.0396, 0.5381], ["Be", 0.2123, 0.3697, 0.8666], ["O", 0.2197, 0.1848, 0.9629], ["Be", 0.5081, 0.6297, 0.5923], ["Be", 0.8508, 0.1961, 0.6594], ["Be", 0.7148, 0.6605, 0.6844], ["O", 0.822, 0.0093, 0.9172], ["O", 0.1772, 0.6566, 0.8884], ["O", 0.7817, 0.4087, 0.736], ["O", 0.3615, 0.3759, 0.9782], ["O", 0.9734, 0.0124, 0.85], ["O", 0.972, 0.2175, 0.652], ["Be", 0.2632, 0.1625, 0.8384], ["O", 0.6094, 0.0936, 0.9109], ["O", 0.3986, 0.5294, 0.9103], ["Be", 0.8128, 0.718, 0.8937], ["O", 0.0774, 0.3134, 0.5413], ["O", 0.032, 0.6265, 0.8218], ["Be", 0.3168, 0.5245, 0.556], ["O", 0.9072, 0.7763, 0.9205], ["Be", 0.5458, 0.1783, 0.9378], ["O", 0.2832, 0.8461, 0.8536], ["Be", 0.3551, 0.5926, 0.6354], ["Be", 0.3076, 0.784, 0.6531], ["Be", 0.5254, 0.7221, 0.6612], ["O", 0.0518, 0.5672, 0.6594], ["Be", 0.3871, 0.3408, 0.6772], ["O", 0.6218, 0.6175, 0.5003], ["Be", 0.7836, 0.4786, 0.9148], ["O", 0.1254, 0.3495, 0.6856], ["O", 0.4344, 0.8037, 0.6667], ["O", 0.6636, 0.3013, 0.6169], ["Be", 0.2725, 0.9615, 0.5983], ["O", 0.8214, 0.1684, 0.8682], ["O", 0.6, 0.1343, 0.6713], ["O", 0.0751, 0.9133, 0.7241], ["O", 0.3522, 0.7254, 0.9335], ["O", 0.4212, 0.1913, 0.9328], ["Be", 0.0446, 0.2359, 0.6937], ["O", 0.2544, 0.352, 0.9141], ["O", 0.0534, 0.666, 0.9632], ["O", 0.5669, 0.9294, 0.6179], ["O", 0.5462, 0.6972, 0.8927], ["O", 0.0131, 0.0524, 0.5462], ["O", 0.7548, 0.5994, 0.9059], ["O", 0.2263, 0.5447, 0.958], ["O", 0.6011, 0.2516, 0.9694], ["O", 0.8599, 0.5057, 0.8158], ["O", 0.4124, 0.0146, 0.669], ["O", 0.9675, 0.2623, 0.7361], ["Be", 0.5568, 0.5069, 0.6676], ["O", 0.9353, 0.876, 0.5875], ["O", 0.5988, 0.1301, 0.5819], ["Be", 0.3633, 0.2203, 0.7489], ["Be", 0.2458, 0.6504, 0.9294], ["O", 0.8002, 0.9085, 0.6531], ["O", 0.7845, 0.1269, 0.6295], ["O", 0.97, 0.5841, 0.8916], ["O", 0.6471, 0.714, 0.8151], ["O", 0.1017, 0.7246, 0.5709], ["O", 0.3972, 0.2321, 0.5208], ["O", 0.5068, 0.7508, 0.5738], ["O", 0.3803, 0.0542, 0.5846], ["Be", 0.3555, 0.2961, 0.6141], ["O", 0.2331, 0.0427, 0.6392], ["Be", 0.2067, 0.8742, 0.7317], ["Be", 0.4118, 0.3254, 0.8351], ["Be", 0.3468, 0.0483, 0.7654], ["O", 0.6515, 0.512, 0.7844], ["O", 0.3757, 0.6066, 0.5856], ["O", 0.6489, 0.7472, 0.6569], ["Be", 0.6664, 0.6378, 0.775], ["Be", 0.0915, 0.4289, 0.5667], ["O", 0.5686, 0.9581, 0.5417], ["Be", 0.6636, 0.0639, 0.5435], ["Be", 0.7121, 0.3008, 0.958], ["Be", 0.092, 0.8697, 0.6737], ["Be", 0.7643, 0.4515, 0.7841], ["O", 0.3747, 0.2175, 0.8527], ["Be", 0.5476, 0.3395, 0.6297], ["O", 0.7757, 0.9077, 0.8216], ["O", 0.0792, 0.1109, 0.7824], ["O", 0.0935, 0.4354, 0.867], ["O", 0.3977, 0.2123, 0.6526], ["O", 0.804, 0.4652, 0.5916], ["Be", 0.3778, 0.7508, 0.5708], ["O", 0.2574, 0.0012, 0.7334], ["O", 0.2248, 0.5487, 0.7675], ["Be", 0.88, 0.5588, 0.5723], ["O", 0.6862, 0.525, 0.6646], ["O", 0.1084, 0.1259, 0.6994], ["O", 0.9038, 0.415, 0.6752], ["Be", 0.3031, 0.8658, 0.8051], ["O", 0.7501, 0.0254, 0.7216], ["O", 0.026, 0.4485, 0.9498], ["O", 0.1686, 0.257, 0.8406], ["Be", 0.2081, 0.3321, 0.722], ["O", 0.7809, 0.2336, 0.6974], ["Be", 0.0008, 0.7581, 0.6002], ["O", 0.886, 0.2578, 0.5781], ["O", 0.3245, 0.4293, 0.8384]]}, "structure_after_r2scan": {"lattice_angstrom": [[12.219, 0.0, 0.0], [0.0, 12.219, 0.0], [0.0, 0.0, 31.781]], "sites_fractional": [["In", 0.8918, 0.0105, 0.4982], ["In", 0.2753, 0.2231, 0.4735], ["In", 0.9768, 0.4642, 0.4838], ["In", 0.2485, 0.7627, 0.4711], ["In", 0.5369, 0.9984, 0.4775], ["In", 0.7245, 0.261, 0.484], ["In", 0.4909, 0.5132, 0.4797], ["In", 0.7529, 0.7215, 0.4839], ["As", 0.1358, 0.3657, 0.4385], ["As", 0.3879, 0.0939, 0.4275], ["As", 0.1022, 0.8915, 0.4403], ["As", 0.3679, 0.6271, 0.4294], ["As", 0.6081, 0.379, 0.4324], ["As", 0.8568, 0.1339, 0.4333], ["As", 0.636, 0.8528, 0.432], ["As", 0.8832, 0.6106, 0.4339], ["In", 0.0022, 0.2467, 0.3873], ["In", 0.2365, 0.9853, 0.3842], ["In", 0.0035, 0.7516, 0.3867], ["In", 0.2438, 0.4938, 0.3841], ["In", 0.4975, 0.2454, 0.3836], ["In", 0.7479, 0.9956, 0.3851], ["In", 0.4996, 0.7499, 0.383], ["In", 0.7461, 0.4964, 0.3853], ["As", 0.125, 0.125, 0.3364], ["As", 0.375, 0.375, 0.3364], ["As", 0.125, 0.625, 0.3364], ["As", 0.375, 0.875, 0.3364], ["As", 0.625, 0.125, 0.3364], ["As", 0.875, 0.375, 0.3364], ["As", 0.625, 0.625, 0.3364], ["As", 0.875, 0.875, 0.3364], ["In", 0.0, 0.0, 0.2883], ["In", 0.25, 0.25, 0.2883], ["In", 0.0, 0.5, 0.2883], ["In", 0.25, 0.75, 0.2883], ["In", 0.5, 0.0, 0.2883], ["In", 0.75, 0.25, 0.2883], ["In", 0.5, 0.5, 0.2883], ["In", 0.75, 0.75, 0.2883], ["As", 0.125, 0.375, 0.2403], ["As", 0.375, 0.125, 0.2403], ["As", 0.125, 0.875, 0.2403], ["As", 0.375, 0.625, 0.2403], ["As", 0.625, 0.375, 0.2403], ["As", 0.875, 0.125, 0.2403], ["As", 0.625, 0.875, 0.2403], ["As", 0.875, 0.625, 0.2403], ["In", 0.0, 0.25, 0.1922], ["In", 0.25, 0.0, 0.1922], ["In", 0.0, 0.75, 0.1922], ["In", 0.25, 0.5, 0.1922], ["In", 0.5, 0.25, 0.1922], ["In", 0.75, 0.0, 0.1922], ["In", 0.5, 0.75, 0.1922], ["In", 0.75, 0.5, 0.1922], ["As", 0.125, 0.125, 0.1442], ["As", 0.375, 0.375, 0.1442], ["As", 0.125, 0.625, 0.1442], ["As", 0.375, 0.875, 0.1442], ["As", 0.625, 0.125, 0.1442], ["As", 0.875, 0.375, 0.1442], ["As", 0.625, 0.625, 0.1442], ["As", 0.875, 0.875, 0.1442], ["In", 0.9946, 0.009, 0.0931], ["In", 0.2448, 0.2494, 0.0949], ["In", 0.9995, 0.4976, 0.0941], ["In", 0.2429, 0.76, 0.0932], ["In", 0.5, 0.9995, 0.0953], ["In", 0.7534, 0.2471, 0.0951], ["In", 0.4856, 0.5192, 0.1002], ["In", 0.7421, 0.7599, 0.0947], ["As", 0.1143, 0.3629, 0.0443], ["As", 0.3706, 0.1191, 0.0471], ["As", 0.1213, 0.8896, 0.0404], ["As", 0.391, 0.6547, 0.046], ["As", 0.6183, 0.3937, 0.0588], ["As", 0.9087, 0.167, 0.0451], ["As", 0.6497, 0.9155, 0.0452], ["As", 0.8623, 0.6255, 0.0485], ["In", 0.0976, 0.2856, 0.9509], ["In", 0.2461, 0.0198, 0.987], ["In", 0.9669, 0.7702, 0.0023], ["In", 0.2766, 0.4872, 0.0212], ["In", 0.4812, 0.2832, 0.0147], ["In", 0.8186, 0.0445, 0.9889], ["In", 0.5429, 0.784, 0.997], ["In", 0.708, 0.5259, 0.004], ["O", 0.8605, 0.8295, 0.7266], ["Be", 0.9673, 0.854, 0.7494], ["Be", 0.5605, 0.122, 0.7645], ["Be", 0.8302, 0.7001, 0.7316], ["Be", 0.3258, 0.1464, 0.556], ["O", 0.5678, 0.9074, 0.8586], ["Be", 0.0441, 0.2857, 0.8568], ["O", 0.2978, 0.3828, 0.6425], ["Be", 0.3694, 0.841, 0.9315], ["Be", 0.1641, 0.2135, 0.7914], ["O", 0.7179, 0.8132, 0.5832], ["Be", 0.8208, 0.862, 0.9339], ["Be", 0.7457, 0.0501, 0.7693], ["O", 0.2759, 0.9273, 0.9325], ["Be", 0.5901, 0.2521, 0.5742], ["O", 0.1455, 0.3247, 0.7672], ["Be", 0.9025, 0.9155, 0.8246], ["Be", 0.9681, 0.2853, 0.6163], ["O", 0.6972, 0.6711, 0.7347], ["O", 0.8945, 0.6577, 0.6069], ["O", 0.0249, 0.9673, 0.641], ["O", 0.8422, 0.1173, 0.7866], ["Be", 0.6944, 0.5072, 0.6168], ["Be", 0.9415, 0.6395, 0.6571], ["O", 0.0622, 0.3756, 0.6161], ["O", 0.4123, 0.0146, 0.8796], ["O", 0.7475, 0.3169, 0.8181], ["Be", 0.8869, 0.0512, 0.8809], ["Be", 0.6577, 0.6637, 0.9258], ["Be", 0.9506, 0.551, 0.7847], ["O", 0.2048, 0.1239, 0.5259], ["Be", 0.0287, 0.9519, 0.585], ["Be", 0.7033, 0.108, 0.694], ["O", 0.1987, 0.0395, 0.8534], ["O", 0.3255, 0.3042, 0.7228], ["Be", 0.8705, 0.2493, 0.9041], ["Be", 0.312, 0.4439, 0.9375], ["Be", 0.5278, 0.9828, 0.9023], ["O", 0.158, 0.9312, 0.5677], ["O", 0.5026, 0.3765, 0.673], ["O", 0.2524, 0.6494, 0.6554], ["Be", 0.5788, 0.8449, 0.5741], ["O", 0.2202, 0.8506, 0.6819], ["Be", 0.6863, 0.8404, 0.634], ["Be", 0.5109, 0.0149, 0.5843], ["Be", 0.0975, 0.5936, 0.5612], ["Be", 0.5626, 0.6498, 0.8472], ["Be", 0.8097, 0.8932, 0.5609], ["O", 0.9773, 0.844, 0.7977], ["Be", 0.3167, 0.257, 0.9474], ["O", 0.672, 0.3097, 0.5432], ["Be", 0.1737, 0.3637, 0.6441], ["Be", 0.8262, 0.1252, 0.5871], ["O", 0.4459, 0.1161, 0.7407], ["Be", 0.2387, 0.6649, 0.781], ["Be", 0.1074, 0.0559, 0.6581], ["Be", 0.8043, 0.4908, 0.6896], ["O", 0.4906, 0.551, 0.8369], ["O", 0.4714, 0.5877, 0.6624], ["O", 0.9516, 0.2903, 0.8197], ["O", 0.2945, 0.8223, 0.6041], ["Be", 0.1276, 0.4575, 0.764], ["Be", 0.7375, 0.1077, 0.91], ["O", 0.7883, 0.6297, 0.5442], ["Be", 0.3982, 0.505, 0.8635], ["Be", 0.3464, 0.0868, 0.6352], ["Be", 0.669, 0.582, 0.5439], ["Be", 0.9551, 0.1526, 0.7703], ["Be", 0.7489, 0.7692, 0.8258], ["O", 0.8838, 0.3299, 0.5011], ["Be", 0.7918, 0.9103, 0.7027], ["Be", 0.8548, 0.3798, 0.8391], ["O", 0.8605, 0.3855, 0.8904], ["O", 0.2901, 0.6361, 0.8254], ["O", 0.0061, 0.4593, 0.7608], ["Be", 0.1277, 0.6481, 0.6567], ["O", 0.7081, 0.7914, 0.9138], ["Be", 0.6293, 0.2912, 0.8032], ["O", 0.7909, 0.2031, 0.9422], ["O", 0.522, 0.3429, 0.8207], ["O", 0.7341, 0.413, 0.9563], ["O", 0.8445, 0.7064, 0.8461], ["Be", 0.0812, 0.5701, 0.8649], ["Be", 0.985, 0.446, 0.9024], ["Be", 0.2433, 0.7144, 0.8591], ["Be", 0.4522, 0.9541, 0.8395], ["Be", 0.2822, 0.969, 0.6848], ["Be", 0.0046, 0.3365, 0.773], ["Be", 0.1949, 0.797, 0.5679], ["Be", 0.4029, 0.1371, 0.8901], ["Be", 0.7957, 0.7108, 0.5819], ["Be", 0.4386, 0.6377, 0.9175], ["O", 0.2821, 0.7552, 0.533], ["O", 0.3858, 0.9474, 0.7987], ["O", 0.6215, 0.2338, 0.7596], ["O", 0.3895, 0.4486, 0.528], ["O", 0.4683, 0.3127, 0.5896], ["O", 0.8295, 0.8577, 0.5128], ["O", 0.9917, 0.5157, 0.5504], ["O", 0.8405, 0.6216, 0.6868], ["Be", 0.5853, 0.8147, 0.8982], ["Be", 0.9456, 0.2835, 0.5385], ["Be", 0.4183, 0.333, 0.5448], ["Be", 0.4703, 0.1136, 0.6853], ["Be", 0.2803, 0.5176, 0.8093], ["O", 0.6286, 0.0417, 0.7931], ["Be", 0.7027, 0.2909, 0.7303], ["Be", 0.8673, 0.326, 0.7143], ["Be", 0.905, 0.9116, 0.635], ["Be", 0.5522, 0.4651, 0.8127], ["O", 0.6543, 0.1065, 0.4985], ["O", 0.2586, 0.2334, 0.5856], ["Be", 0.8277, 0.2057, 0.8226], ["O", 0.2829, 0.1571, 0.7847], ["Be", 0.9852, 0.6723, 0.9235], ["Be", 0.0925, 0.5358, 0.9617], ["Be", 0.6504, 0.153, 0.6285], ["O", 0.1873, 0.504, 0.5613], ["O", 0.7874, 0.0308, 0.5569], ["O", 0.8432, 0.878, 0.9837], ["Be", 0.1222, 0.0367, 0.7383], ["O", 0.6115, 0.6433, 0.9718], ["O", 0.0372, 0.7522, 0.6529], ["Be", 0.75, 0.3399, 0.582], ["Be", 0.6564, 0.9502, 0.8254], ["O", 0.2389, 0.7876, 0.7703], ["Be", 0.4714, 0.9015, 0.6526], ["Be", 0.0148, 0.4364, 0.6651], ["O", 0.4995, 0.872, 0.934], ["O", 0.0005, 0.2323, 0.9011], ["Be", 0.955, 0.7203, 0.8051], ["O", 0.6086, 0.5565, 0.5855], ["Be", 0.0816, 0.0388, 0.8324], ["O", 0.9065, 0.6588, 0.7663], ["Be", 0.2653, 0.9514, 0.8806], ["Be", 0.9024, 0.591, 0.8479], ["Be", 0.1649, 0.2268, 0.5544], ["Be", 0.1285, 0.0291, 0.5381], ["Be", 0.2081, 0.3595, 0.8673], ["O", 0.2182, 0.1778, 0.9652], ["Be", 0.5031, 0.6267, 0.5852], ["Be", 0.844, 0.187, 0.6611], ["Be", 0.7061, 0.6503, 0.6858], ["O", 0.8202, 0.9983, 0.9189], ["O", 0.1696, 0.649, 0.8899], ["O", 0.7745, 0.3969, 0.7382], ["O", 0.3594, 0.3687, 0.9791], ["O", 0.9692, 0.0009, 0.8512], ["O", 0.965, 0.2077, 0.6534], ["Be", 0.2592, 0.152, 0.8394], ["O", 0.6077, 0.0817, 0.9139], ["O", 0.3944, 0.5197, 0.9106], ["Be", 0.8102, 0.7082, 0.8956], ["O", 0.0716, 0.3038, 0.5427], ["O", 0.0259, 0.6162, 0.8228], ["Be", 0.3132, 0.5169, 0.5594], ["O", 0.9065, 0.7669, 0.9212], ["Be", 0.5444, 0.1664, 0.9406], ["O", 0.2782, 0.8357, 0.8548], ["Be", 0.3541, 0.5855, 0.64], ["Be", 0.2997, 0.7735, 0.6542], ["Be", 0.5168, 0.7073, 0.6653], ["O", 0.044, 0.5571, 0.6608], ["Be", 0.3803, 0.3281, 0.6787], ["O", 0.6186, 0.6075, 0.5013], ["Be", 0.7813, 0.468, 0.9166], ["O", 0.1185, 0.3391, 0.6874], ["O", 0.4269, 0.7919, 0.6667], ["O", 0.6566, 0.2917, 0.6182], ["Be", 0.2639, 0.9517, 0.5992], ["O", 0.8158, 0.1566, 0.8694], ["O", 0.593, 0.1237, 0.6722], ["O", 0.0683, 0.903, 0.7254], ["O", 0.3478, 0.7154, 0.9343], ["O", 0.4201, 0.1828, 0.9345], ["Be", 0.0378, 0.2259, 0.6951], ["O", 0.2514, 0.342, 0.9149], ["O", 0.0485, 0.6529, 0.9647], ["O", 0.5591, 0.9185, 0.618], ["O", 0.5436, 0.6867, 0.8943], ["O", 0.0064, 0.0431, 0.5473], ["O", 0.7528, 0.5898, 0.9093], ["O", 0.2226, 0.5349, 0.9585], ["O", 0.6014, 0.2383, 0.9724], ["O", 0.8545, 0.4947, 0.8169], ["O", 0.406, 0.0018, 0.67], ["O", 0.9609, 0.2524, 0.7374], ["Be", 0.5487, 0.493, 0.6724], ["O", 0.9282, 0.866, 0.5886], ["O", 0.5926, 0.1216, 0.5829], ["Be", 0.3578, 0.2081, 0.7501], ["Be", 0.2403, 0.6418, 0.9303], ["O", 0.7925, 0.897, 0.654], ["O", 0.7775, 0.1175, 0.6313], ["O", 0.9654, 0.5731, 0.8928], ["O", 0.6419, 0.7049, 0.8165], ["O", 0.0939, 0.7144, 0.5729], ["O", 0.3911, 0.2244, 0.5224], ["O", 0.4978, 0.7465, 0.5699], ["O", 0.3739, 0.0444, 0.5854], ["Be", 0.347, 0.2836, 0.6155], ["O", 0.2261, 0.0321, 0.6404], ["Be", 0.1999, 0.8642, 0.7331], ["Be", 0.4058, 0.3163, 0.8361], ["Be", 0.3423, 0.0366, 0.7665], ["O", 0.646, 0.5033, 0.7863], ["O", 0.3757, 0.5975, 0.5894], ["O", 0.6398, 0.7359, 0.6581], ["Be", 0.6596, 0.6286, 0.7764], ["Be", 0.0868, 0.4188, 0.5686], ["O", 0.5639, 0.952, 0.542], ["Be", 0.658, 0.056, 0.5446], ["Be", 0.7113, 0.2895, 0.9601], ["Be", 0.0851, 0.8595, 0.6752], ["Be", 0.7579, 0.4424, 0.7854], ["O", 0.3696, 0.2088, 0.8545], ["Be", 0.5404, 0.3273, 0.6318], ["O", 0.7715, 0.8969, 0.8233], ["O", 0.0734, 0.1007, 0.7838], ["O", 0.0899, 0.4259, 0.8679], ["O", 0.3907, 0.1991, 0.6537], ["O", 0.7951, 0.4576, 0.593], ["Be", 0.3688, 0.7465, 0.5717], ["O", 0.2513, 0.991, 0.7348], ["O", 0.2203, 0.5386, 0.7673], ["Be", 0.8747, 0.5491, 0.5737], ["O", 0.6783, 0.5138, 0.6663], ["O", 0.1022, 0.116, 0.7006], ["O", 0.8959, 0.4052, 0.6769], ["Be", 0.2985, 0.8556, 0.8064], ["O", 0.7421, 0.0147, 0.7224], ["O", 0.0235, 0.4355, 0.9501], ["O", 0.1641, 0.247, 0.8415], ["Be", 0.2023, 0.3199, 0.7232], ["O", 0.7739, 0.2225, 0.6991], ["Be", 0.9935, 0.7481, 0.6018], ["O", 0.8801, 0.2476, 0.5794], ["O", 0.3185, 0.4198, 0.839]]}, "definitions": "The barrier for holes is the channel's valence edge less the insulator's, and that for electrons is the insulator's conduction edge less the channel's. By our own rule, the glass's valence edge passes over one filled level for every 20 anions, which in oxides usually puts it 0.2 to 0.7 eV under the highest, and with nitrogen can put it further. Its conduction edge passes over up to as many empty levels that are spread over fewer than ten atoms.", "run_times": ["r²SCAN and HSE06 on the channel's crystal in our DFT code (8 atoms): 52 s on 16 vCPUs (AMD EPYC).", "melt, quench and vibrations of the glass with PET-MAD, 6 runs (152 atoms): 3,662 to 5,825 s each on 4 vCPUs (AMD EPYC).", "r²SCAN relaxation of the glass in our DFT code, 6 runs (152 atoms): 61 to 230 s each on 16 vCPUs (AMD EPYC, Intel Xeon).", "levels of the glass in our DFT code, once with HSE06 and twice with dielectric-dependent PBE0, 6 runs (152 atoms): 126 to 235 s each on 16 vCPUs (AMD EPYC, Intel Xeon).", "melt and quench of the insulator on the channel with PET-MAD, 10 runs (326 atoms): 836 to 2,962 s each on 16 vCPUs (AMD EPYC, Intel Xeon).", "r²SCAN relaxation of the stack in our DFT code, 10 runs (326 atoms): 229 to 848 s each on 16 vCPUs (AMD EPYC, Intel Xeon)."]}